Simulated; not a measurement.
{"formula": "SrCaLa2S4", "space_group": "P2/m", "property": "band gap", "method": {"name": "HSE06, without phonons or spin–orbit coupling", "program": "dft", "known_error": "In our tests HSE06 closed several narrow gaps, of up to 0.3 eV, and an optical one of 0.75 eV. A zero can also be false where the real crystal has a lower symmetry."}, "notes": ["The calculation keeps the crystal's symmetry, so it could miss a gap that needs orbitals or charges to order, or atoms to pair."], "structure": {"cell": {"a": 7.134, "b": 4.114, "c": 7.228, "beta": 109.2}, "sites": [["Sr", "1a", 0, 0, 0], ["Ca", "1e", 0.5, 0.5, 0], ["La", "1f", 0, 0.5, 0.5], ["La", "1g", 0.5, 0, 0.5], ["S", "2m", 0.2589, 0, 0.7571], ["S", "2n", 0.2556, 0.5, 0.2479]], "relaxed_in": "r²SCAN+rVV10", "starting_structure": "a calculated one from the Alexandria database"}, "values": {"band_gap_eV": 0.0}, "ground_state": {"method": "r²SCAN+rVV10", "program": "dft", "energy_above_hull_meV_per_atom": 63, "band_gap_eV": 0.0, "magnetic_order": "none"}, "run_times": {"this_property": ["HSE06 single point with band energies (8 atoms, 80 k-points, bands at 9 k-points): 16 s on 16 vCPUs (AMD EPYC)."]}}